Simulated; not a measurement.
{"formula": "Co0.25Fe0.75B", "space_group": "Pnma", "property": "random alloy", "of": {"alloy": "Co1-xFexB", "x": 0.75}, "method": {"name": "r²SCAN on a special quasirandom cell of 64 atoms, at 0 K and without the entropy of mixing", "program": "The DFT code, and icet 4.0 for the arrangement", "known_error": "We have no test on such alloys, and in our tests on eight alloys of two metals, the mixing energy missed the measured or fitted one by 17 meV per atom on average, and by 48 in Cu–Au."}, "notes": ["The cell's spins were started in the antiferromagnetic order that was found for FeB. No other start was tried, so a lower state may exist, and a real alloy's spins may be disordered. The mixing energy is taken from each end member's own lowest state, which for CoB has no moments.", "In our tests on metals, r²SCAN made strong magnets' moments 14% too large on average, and gave moments to many that have no magnetic order, which can also shift a mixing energy.", "The distances are means over each shared site's 7 nearest atoms.", "r²SCAN puts the magnetic metals Cr, Fe and Co too low in energy beside many of their compounds, so one that has been made can seem unstable, most of all where that element is among its competing phases. In our tests, the formation energies of CoSb, Co₂P, Zr₂Co, HfCo₂, FeGe, FeSi and Cr₃Si lay about 0.1 to 0.2 eV per atom above measured ones, but those of Pt's alloys with Cr or Fe (CrPt₃, FePt, FePt₃ and Fe₃Pt) lay about as far below."], "values": {"mixing_energy_meV_per_atom": 26.8, "interaction_parameter_eV_per_shared_site": 0.286, "formation_energy_eV_per_atom": -0.229, "net_spin_moment_μB_per_atom": null, "mean_sizes_of_spin_moments_in_atomic_spheres_μB": {"Fe": 1.97, "Co": 0.48}, "density_g_per_cm3": 7.01, "volume_Å3_per_atom": 7.99, "volume_above_vegards_law_percent": 0.1, "mean_nearest_neighbour_distances_Å": {"Co–B": 2.13, "Fe–B": 2.15}}, "structure": {"cell": {"a": 5.446, "b": 2.929, "c": 4.008}, "sites": [[{"Co": 0.25, "Fe": 0.75}, "4c", 0.1798, 0.25, 0.1223], ["B", "4c", 0.0351, 0.25, 0.6187]], "relaxed_in": "r²SCAN", "starting_structure": "one between the relaxed CoB and FeB, both begun in the structure of CoB, which is a measured one from the Crystallography Open Database"}, "ground_state": {"method": "r²SCAN", "program": "dft", "energy_above_hull_meV_per_atom": 42}, "notes_on_the_results": {"notes": ["Among measured and predicted phases the hull is of FeB (Cmcm) and CoB (Pnma), and lies 15 meV per atom below the end members in this structure, from which the mixing energy is taken.", "The mixing energy takes the end members on the cell's own k-points, and would be 26.9 meV per atom with them on their usual meshes. In our tests on small cells of metals, the k-points left errors of up to 4 meV per atom in the mixing energy.", "The cell's net moment of 0.13 μB per atom doesn't count as a value, since it depends on how this one arrangement shares the atoms between the two directions of spin.", "The structure is the supercell's average, in CoB's symmetry, and the atoms lie up to 0.08 Å from its sites. A learned potential took the relaxation's first steps, and DFT finished it.", "The formation energy is relative to ferromagnetic bcc Fe, ferromagnetic fcc Co (lower in r²SCAN than its usual form) and α-rhombohedral B.", "Another structure of this formula, one from OQMD in space group Pm, lies 11 meV per atom below the crystal. That structure has a formation energy of −0.241 eV per atom and 8.0 Å³ per atom, and is listed with 8 atoms in its primitive cell. On its own mesh of k-points, that structure's gap is zero in r²SCAN."]}, "run_times": {"this_property": ["r²SCAN single point, 26 runs (8 atoms): from 5 s (490 k-points, light settings) to 17 s (504 k-points, spin-polarised, light settings) on 4 vCPUs (AMD EPYC), summing to 4.3 min.", "r²SCAN single point, 20 runs: from 6 s (16 atoms, 250 k-points, spin-polarised, light settings) to 6.4 min (64 atoms, 168 k-points, spin-polarised) on 16 vCPUs, summing to 10 min.", "r²SCAN relaxation, 6 runs: from 10 s (8 atoms, 600 k-points, 12 steps) to 12 min (64 atoms, 90 k-points, spin-polarised, 7 steps) on 16 vCPUs, summing to 13 min.", "r²SCAN single point with band energies, 3 runs: from 8 s (8 atoms, 756 k-points, bands at 550 k-points) to 26 s (16 atoms, 648 k-points, bands at 449 k-points, spin-polarised) on 16 vCPUs (AMD EPYC), summing to 48 s.", "r²SCAN single point with band energies (8 atoms, 756 k-points, bands at 14 k-points): 8 s on 4 vCPUs (AMD EPYC).", "The learned potential PET-OMat, first guess at the structure, which DFT may not use (8 atoms): 7 s on 4 vCPUs (Intel Xeon).", "The learned potential PET-OMat, relaxations of the shaken end members, with the choice of their supercell (64 atoms): 17 s on 4 vCPUs (Intel Xeon).", "icet and the learned potential PET-OMat, search for a special quasirandom structure, and its relaxation to start DFT from (64 atoms): 22 s on 4 vCPUs (Intel Xeon).", "Together these used 6.9 vCPU-hours.", "Its runs, timed or not, include those on its pure end members."]}}